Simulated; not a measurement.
{"formula": "In4GaSn", "space_group": "C2/m", "property": "relaxed structure and formation energy", "method": {"name": "r²SCAN", "program": "dft", "known_error": "On alloys and other crystals with few anions or none in our tests, it missed measured formation enthalpies by 0.05 eV per atom and volumes by 1.5% on average. Its competing phases and elements may have used any of our builds. Put on one zero, their energies agreed within 0.13 meV per atom in nine of ten, but about one magnetic run in fifty ended in another state."}, "notes": ["The hull is built from a list of measured and predicted phases of these elements, in the same method. Most of those were relaxed by a learned potential and then loosely by DFT, which in a few left the potential's cell as it was.", "The states at the Fermi level are averaged over about 0.1 eV.", "A label such as In1 counts that element's sites, in the structure's order.", "The formation energy is relative to tetragonal In, α-Ga and grey Sn.", "Our list of phases has no other structure of this formula, so none was compared.", "r²SCAN puts grey tin, the reference for Sn, about 0.1 eV per atom too far below white tin, the metal (against the real difference in Mehl et al., arXiv:2010.07168). So a metal's formation energy can be about 0.1 eV too high for each Sn atom, as our fit to measured intermetallics also finds, with a wide scatter. That changes its energy above the hull only where elemental Sn is a competing phase."], "caution": "Some of these results are doubtful; see the notes after them.", "values": {"formation_energy_eV_per_atom": 0.058, "energy_above_hull_meV_per_atom": 71, "cohesive_energy_eV_per_atom": 2.56, "band_gap_eV": 0.0, "states_at_fermi_level_per_eV_per_atom": 0.42, "unenhanced_sommerfeld_coefficient_mJ_per_K2_per_mol_of_atoms": 1.0, "density_g_per_cm3": 6.77, "volume_Å3_per_atom": 26.5, "magnetic_order": "none", "formation_energy_with_spin_orbit_eV_per_atom": 0.058, "band_gap_with_spin_orbit_eV": 0.0, "states_at_fermi_level_with_spin_orbit_per_eV_per_atom": 0.42, "dimensions_of_bonding": 3, "is_polar": false, "nearest_neighbours_Å": {"Ga–Ga": 2.53, "In–Ga": 2.8, "In–Sn": 2.97}, "neighbours": {"In1": "2 Ga at 2.94 Å, 2 Sn at 3.03 Å and 4 In (2 at 3.11 and 2 at 3.38 Å)", "In2": "1 Ga at 2.80 Å, 2 Sn at 2.97 and 3.13 Å and 6 In (2 at 3.21, 2 at 3.26 and 2 at 3.35 Å)", "In3": "1 Ga at 3.03 Å, 6 In at 3.11 to 3.38 Å and 3 Sn (1 at 3.22, 1 at 3.69 and 1 at 3.75 Å) [1 more Ga at 3.72 Å]", "Ga": "2 Ga at 2.53 and 2.64 Å and 5 In (1 at 2.80, 2 at 2.94 and 2 at 3.03 Å)", "Sn": "10 In (6 at 2.97 to 3.22 and 4 at 3.69 to 3.75 Å)"}, "lowest_mixture_of_other_formulas": [{"formula": "In", "space_group": "Cmce", "share_of_atoms": 0.667, "formation_energy_eV_per_atom": -0.019, "lies_below_the_elements_reference": true, "structure_is_by_analogy": true}, {"formula": "Ga", "share_of_atoms": 0.167}, {"formula": "Sn", "share_of_atoms": 0.167}], "energy_above_that_mixture_meV_per_atom": 71}, "structure": {"cell": {"a": 14.818, "b": 9.577, "c": 4.568, "beta": 101.21}, "sites": [["In", "4g", 0, 0.2256, 0], ["In", "4i", 0.2791, 0, 0.8324], ["In", "8j", 0.1554, 0.2718, 0.6408], ["Ga", "4i", 0.4581, 0, 0.7167], ["Sn", "4i", 0.1402, 0, 0.221]], "relaxed_in": "r²SCAN", "before_relaxation": {"source": "a calculated one from the Alexandria database", "space_group": "C2/m", "cell": {"a": 15.958, "b": 8.481, "c": 5.09, "beta": 108.53}, "sites": [["In", "4g", 0, 0.1866, 0], ["In", "4i", 0.3128, 0, 0.837], ["In", "8j", 0.1415, 0.2483, 0.6488], ["Ga", "4i", 0.4804, 0, 0.7233], ["Sn", "4i", 0.1839, 0, 0.2076]]}}, "notes_on_the_results": {"notes": ["DFT reaches this structure both by itself and after a learned potential has taken the relaxation's first steps. No distortion of lower symmetry was looked for, except any that an order of spins or orbitals brings, so the crystal may be unstable against one.", "The values with spin–orbit coupling rest on a further run, with no atom moved. All the others leave it out. The coupling's change in the states at the Fermi level is only rough, above all near a band's edge, since its tetrahedra aren't corrected for the bands' curvature.", "The crystal's relaxation moved far from the starting structure.", "No moments survive from a start with parallel spins."]}, "run_times": {"relaxation_and_ground_state": ["The learned potential PET-MAD, first guess at the structure, which DFT may not use (12 atoms): 13 s on 4 vCPUs (Intel Xeon).", "r²SCAN single point, 4 runs (12 atoms): from 17 s (112 k-points, light settings) to 34 s (40 k-points, spin-polarised) on 4 vCPUs (Intel Xeon), summing to 96 s.", "r²SCAN single point, 4 runs (12 atoms): from 8 s (112 k-points, spin-polarised, light settings) to 25 s (288 k-points) on 16 vCPUs, summing to 60 s.", "r²SCAN relaxation, 7 runs (12 atoms): from 9 s (45 k-points, 8 steps) to 61 s (288 k-points, 10 steps) on 16 vCPUs (Intel Xeon), summing to 4.0 min.", "r²SCAN single point with band energies (12 atoms, 168 k-points, bands at 246 k-points): 22 s on 16 vCPUs (Intel Xeon).", "r²SCAN single point with density of states (12 atoms, 60 k-points, 480-point k-mesh for the density of states): 22 s on 16 vCPUs (Intel Xeon).", "r²SCAN+SOC single point with density of states (12 atoms, 60 k-points, 480-point k-mesh for the density of states): 55 s on 16 vCPUs (Intel Xeon).", "Together these used 1.9 vCPU-hours."]}}